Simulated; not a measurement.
{"formula": "TiAu4", "space_group": "Immm", "property": "electric field gradients and quadrupole couplings", "method": {"name": "r²SCAN", "program": "dft", "known_error": "These runs use the DFT code's usual PAW data, as the ground state did."}, "notes": ["The gradients are for atoms at rest. Vzz is the tensor's principal value of largest size. A coupling is the size of eQVzz/h, for the isotope's tabulated quadrupole moment Q (Stone, IAEA, INDC(NDS)-0833, 2021). A site's number counts its element's sites in the structure's order.", "Spin–orbit coupling is left out, which can move the gradients at and beside Au. In our tests it moved some heavy elements' by next to nothing, and Bi's in Bi₂Se₃ by over half.", "The gradients are those of the magnetic state, whose order, uneven filling of the orbitals or slight distortion can give a site a gradient or an asymmetry that the structure's symmetry forbids. Where it makes a site's atoms differ, the largest is given. An NQR line leaves out the hyperfine field of that order, which would split it.", "The remaining notes are on the crystal's structure and ground state.", "r²SCAN can give a metal moments that are too large, or that the real one lacks, and can choose the wrong order."], "caution": "Some of these results are doubtful; see the notes after them.", "structure": {"cell": {"a": 3.178, "b": 3.785, "c": 14.343}, "sites": [["Ti", "2a", 0, 0, 0], ["Au", "4i", 0, 0, 0.1973], ["Au", "4i", 0, 0, 0.4033]], "relaxed_in": "r²SCAN", "starting_structure": "a calculated one from the Alexandria database"}, "values": {"sites": {"Ti": {"Vzz_1e21_V_per_m2": -1.19, "asymmetry": 0.16, "isotope": "49Ti", "quadrupole_coupling_size_MHz": 7.11, "highest_NQR_line_MHz": 1.52}, "Au1": {"Vzz_1e21_V_per_m2": 2.27, "asymmetry": 0.1, "Vzz_axis": "along c (along its bonds to Au and Ti)", "isotope": "197Au", "quadrupole_coupling_size_MHz": 30.1, "highest_NQR_line_MHz": 15.1}, "Au2": {"Vzz_1e21_V_per_m2": -10.8, "asymmetry": 0.16, "Vzz_axis": "along c (towards a neighbouring Au)", "isotope": "197Au", "quadrupole_coupling_size_MHz": 143, "highest_NQR_line_MHz": 71.9}}}, "ground_state": {"method": "r²SCAN", "program": "dft", "energy_above_hull_meV_per_atom": 30, "magnetic_order": "ferromagnetic", "kind_of_order_is_decided_in_this_method": false}, "notes_on_the_results": {"notes": ["By Löwdin's projections in the DFT code, Au1's d orbitals hold 9.74 electrons, and dxy + dx²−y² − (dxz + dyz)/2 − dz² is +0.04, with z along the axis of Vzz; Au2's d orbitals hold 9.65 electrons, and dxy + dx²−y² − (dxz + dyz)/2 − dz² is +0.01, with z along the axis of Vzz. These counts move charge from anions to cations, so they compare only between sites with like neighbours, and to about 0.03 electron. A positive imbalance makes Vzz more positive, but uneven p orbitals, which aren't counted, often outweigh it.", "The gradient at Au1 and Au2 is less sure than the known error says. Those of linear gold(I) were 11 to 38% too small, and those of square-planar gold(III) up to 1.9 mm/s off, most of all where the measured one is near zero.", "At Ti, a coarser mesh of k-points may change the gradient by up to a quarter, or by 0.04 × 10²¹ V/m² where it is small.", "The remaining notes are on the crystal's structure and ground state.", "The crystal lies 30 meV per atom above another structure of this formula, one from the Materials Project in space group I4/m.", "The magnetic order is undecided, since the lowest states are too close to rank with confidence."]}, "run_times": {"this_property": ["r²SCAN single point with electric field gradients (5 atoms, 5,120 k-points, spin-polarised): 2.0 min on 16 vCPUs (Intel Xeon).", "r²SCAN single point with electric field gradients on a coarser k-mesh as a check (5 atoms, 2,160 k-points, spin-polarised): 1.8 min on 4 vCPUs (Intel Xeon).", "r²SCAN single point (5 atoms, 1,600 k-points, spin-polarised): 47 s on 16 vCPUs (Intel Xeon).", "Together these used 52 vCPU-minutes."]}}